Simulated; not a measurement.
{"formula": "Ti5Nb5V2", "space_group": "C2/m", "property": "magnetic ground state among collinear orders", "method": {"name": "r²SCAN", "program": "dft", "known_error": "On metals of V to Ni other than oxides and halides in our tests, it told rightly whether a magnet has a net moment or is an antiferromagnet in 82 of 96, made strong magnets' net moments 14% too large on average, and gave moments to 13 of 22 that have no magnetic order. Its competing phases and elements may have used any of our builds. Put on one zero, their energies agreed within 0.13 meV per atom in nine of ten, but about one magnetic run in fifty ended in another state."}, "notes": ["The moments are spins alone, and a site's is that within a sphere whose radius is about 0.4 of its atom's shortest bond.", "A label such as Ti1 counts that element's sites, in the structure's order.", "Plain r²SCAN's moments in the antiferromagnetic metals that we tested were about right where the measured ones are large, but 1 to 2 μB too high where those are about 2 μB or less. Plain r²SCAN also gives moments, small or large, to many metals that have no magnetic order."], "caution": "Some of these results are doubtful; see the notes after them.", "structure": {"cell": {"a": 13.819, "b": 3.279, "c": 10.254, "beta": 117.69}, "sites": [["Ti", "2a", 0, 0, 0], ["Ti", "4i", 0.0766, 0, 0.7526], ["Ti", "4i", 0.1618, 0, 0.4927], ["Nb", "2d", 0, 0.5, 0.5], ["Nb", "4i", 0.2498, 0, 0.2523], ["Nb", "4i", 0.3294, 0, 0.9928], ["V", "4i", 0.413, 0, 0.7508]], "relaxed_in": "r²SCAN", "starting_structure": "a calculated one from the Alexandria database"}, "values": {"magnetic_order": "antiferromagnetic", "kind_of_order_is_decided_in_this_method": true, "net_moment_μB_per_formula_unit": 0.0, "site_moments_μB": {"Ti1": [0.05, -0.05], "Ti2": [0.26, -0.26], "Ti3": [0.49, -0.49], "Nb2": [0.06, -0.06], "Nb3": [0.07, -0.07], "V": [1.98, -1.98]}, "list_of_orders": [{"order": "the ground state's order (spins opposed in all of the V–V pairs at 3.29 Å, all at 4.52 Å and all at 6.48 Å)", "energy_meV_per_magnetic_atom": -107}, {"order": "spins opposed in all of the V–V pairs at 3.29 Å, none at 4.52 Å and all at 6.48 Å", "energy_meV_per_magnetic_atom": -100}, {"order": "spins opposed in all of the V–V pairs at 3.29 Å, all at 4.52 Å and none at 6.48 Å", "energy_meV_per_magnetic_atom": -92}, {"order": "spins opposed in all of the V–V pairs at 3.29 Å, none at 4.52 Å and none at 6.48 Å", "energy_meV_per_magnetic_atom": -88}, {"order": "parallel spins", "energy_meV_per_magnetic_atom": 0}]}, "ground_state": {"method": "r²SCAN", "program": "dft", "energy_above_hull_meV_per_atom": 59}, "notes_on_the_results": {"notes": ["By their coarse meshes of k-points, the list's energies can be several meV off.", "Spins are opposed in all of the V–V pairs at 3.28 Å and in all at 4.53 Å.", "This is the lowest state found from 16 collinear starts. The list's distances and energies, per V, are from rougher runs with fewer k-points, on the structure relaxed from parallel spins. With the two compared states relaxed and with the full k-points, this state lies 121 meV per V below parallel spins. The list leaves out further states, from −52 up.", "In its magnetic order, a distortion strains the crystal by up to 0.5% and shifts atoms by up to 0.01 Å, which is averaged out in the structure that is given."]}}